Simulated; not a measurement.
{"formula": "MnCoGe", "space_group": "P3m1", "property": "dilute substitutional solute", "of": {"solute": "Hf"}, "method": {"name": "r²SCAN supercell, relaxed in a fixed cell and corrected for its strain", "program": "dft", "known_error": "In pure non-magnetic metals, plain r²SCAN missed 22 measured heats of solution by 0.13 eV on average and up to 0.5, 32 changes of volume by 0.6 Å³ and up to 3.8, with transition metals' the worst, and 18 bindings with a vacancy by 0.07 eV and up to 0.2, and all three heats at saturation were 0.3 to 0.7 eV too high; no compound was checked; no magnet was checked in this functional."}, "notes": ["One atom of Hf took the place of one of Mn or Co or Ge in an antiferromagnetic supercell of 84 atoms that repeats every 10.7 Å, and the atoms were relaxed in the fixed cell. Each of six unlike sites was calculated.", "An element's sites are numbered in the order in which the structure lists them.", "The remaining notes are on the crystal's structure and ground state.", "r²SCAN puts the magnetic metals Cr, Fe and Co too low in energy beside many of their compounds, so one that has been made can seem unstable, most of all where that element is among its competing phases.", "r²SCAN can give a metal moments that are too large, or that the real one lacks, and can choose the wrong order.", "r²SCAN's large moments on Mn made several metals' volumes over 5% too large in our tests."], "caution": "The crystal's structure or ground state is in some doubt; see the notes after the results.", "values": {"replaces": "Mn", "site": ["Mn", "1a", 0, 0, 0], "heat_of_solution_from_its_element_eV": -0.84, "chemical_potential_of_the_replaced_atom_for_that_heat_from_its_element_eV": -0.31, "heat_of_solution_at_saturation_eV": 0.75, "change_of_volume_Å3_per_solute_atom": 6.8}, "structure": {"cell": {"a": 4.05, "c": 5.414}, "sites": [["Mn", "1a", 0, 0, 0], ["Mn", "1a", 0, 0, 0.4982], ["Co", "1b", "1/3", "2/3", 0.218], ["Co", "1c", "2/3", "1/3", 0.7158], ["Ge", "1b", "1/3", "2/3", 0.7558], ["Ge", "1c", "2/3", "1/3", 0.2599]], "relaxed_in": "r²SCAN", "starting_structure": "a calculated one from the Materials Project"}, "ground_state": {"method": "r²SCAN", "program": "dft", "energy_above_hull_meV_per_atom": 66, "magnetic_order": "antiferromagnetic", "kind_of_order_is_decided_in_this_method": false}, "notes_on_the_results": {"notes": ["Its heat of solution on Mn1 is −0.84 eV, counted from hcp Hf (space group P6_3/mmc), so dissolving it gives off heat. By these energies the host lies above a mixture of other phases, and so can't grow in equilibrium. The conditions that those would set stand in for its growth, with a chemical potential, counted from the element at 0 K, of −0.31 eV for Mn. The heat would be −0.79 eV on Mn2, 0.44 eV on Co1, 0.63 eV on Co2, 0.68 eV on Ge1 and 0.71 eV on Ge2. At saturation the heat on Mn1 is 0.75 eV, with chemical potentials, counted from the elements at 0 K, of −1.59 eV for Hf and −0.31 eV for Mn, in equilibrium with elemental Ge, solid Mn₅Ge₃ from the Materials Project and solid HfMnGe from the Materials Project. The higher the heat at saturation, the less dissolves. The host lies 57 meV per atom above its competing phases of other formulas, and is taken as level with them for the chemical potentials, which is a convention: setting them by the host and some of those phases could move a heat by many times that much.", "With the Hf on Mn1, relaxing moves the nearest atoms: 6 Co by 0.06 Å outwards on average; 6 Ge by 0.08 Å outwards on average; 2 Mn by 0.09 Å outwards. The Hf stays on the site, and as nearest neighbours has 6 Co at 2.66 to 2.87 Å, 6 Ge at 2.75 to 2.84 Å and 2 Mn at 2.77 to 2.82 Å. By the cell's stress and the host's bulk modulus, each atom of Hf would swell the crystal by 6.8 Å³, or 53% of a mean atom's volume. For the fixed cell's strain, 0.01 eV has been taken off its energy there. The Hf itself has next to no moment. The cell has a net moment of 3.27 μB.", "On Mn2 the Hf would change the volume by +7.5 Å³, has next to no moment, and has 6 Co at 2.66 to 2.82 Å, 2 Mn at 2.76 to 2.79 Å and 6 Ge at 2.76 to 2.80 Å. On Co1 it would change the volume by +14.6 Å³, has a moment of 0.19 μB, and has 5 Ge at 2.56 to 2.88 Å and 6 Mn at 2.77 to 2.87 Å.", "With the Hf on Co2, a check fails. It changes the moments of atoms over 5.0 Å away by up to 0.4 μB, so the supercell has left the crystal's magnetic state. With the Hf on Ge1, a check fails. It changes the moments of atoms over 5.4 Å away by up to 0.4 μB, so the supercell has left the crystal's magnetic state. That bears only on a much dearer site's figure.", "No site between the atoms was calculated. Each cell was relaxed again after the Hf had been pushed 0.3 Å off its place, so that no symmetry could hold it. That gained no more than 0.02 eV. A lower form may still have been missed. Zero-point motion and the entropy of vibrations are left out.", "The remaining notes are on the crystal's structure and ground state.", "The crystal's structure is within 0.1 Å of space group P6_3mc.", "The crystal's relaxation began in space group P6_3/mmc with 6 atoms in the primitive cell, and didn't keep that symmetry.", "The crystal lies 66 meV per atom above another structure of this formula, one built by analogy with a form of MnRhGe, in space group Ima2.", "Another structure of this formula, one from the Materials Project in space group Pnma, lies 45 meV per atom below the crystal.", "The magnetic order is undecided, since the lowest states are too close to rank with confidence.", "Against the structure on which the magnetic orders were first compared, the lowest one's relaxation strains the crystal by up to 1.4% and shifts atoms by up to 0.14 Å."]}, "run_times": {"this_property": ["Choice of a supercell: 3 s on 16 vCPUs (AMD EPYC).", "r²SCAN single point, 3 runs (12 atoms, 1,260 k-points, spin-polarised): 2.2 to 2.6 min each on 16 vCPUs (AMD EPYC), summing to 7.3 min.", "r²SCAN single point, 6 runs (84 atoms, 180 k-points, spin-polarised): 17 to 22 min each on 32 vCPUs (Intel Xeon), summing to 2.0 h.", "r²SCAN relaxation in a fixed cell, 18 runs (84 atoms, 18 k-points, spin-polarised): from 5.1 min (5 steps) to 15 min (10 steps) on 16 vCPUs (AMD EPYC), summing to 2.5 h.", "Together these used 105 vCPU-hours.", "Its runs, timed or not, include those on the perfect crystal, but not any shared ones behind its elements' energies and its competing phases."]}}